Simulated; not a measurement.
{"formula": "LaSbS2Br2", "space_group": "P2_1/c", "property": "relaxed structure and ground state", "method": {"name": "HSEsol", "program": "dft", "in_general": "The crystal is relaxed with density functional theory in a plane-wave PAW code, using HSEsol, a hybrid of PBEsol with a quarter of exact exchange at short range, with spin. DFT starts from a learned potential's guess (PET-MAD or PET-OMat) where that lies near the starting structure, and from the starting structure too where the guess goes far. A few collinear magnetic orders are tried wherever a moment survives, and the relaxation keeps the starting symmetry unless such an order lowers it. All this is at 0 K, for perfectly ordered crystals, without zero-point energy, spin–orbit coupling, a Hubbard U or long-range dispersion forces. Here r²SCAN relaxes each crystal first and searches its magnetic orders. HSEsol then relaxes it again on a coarser k-mesh, and its energy is corrected to the usual mesh by the change that r²SCAN shows between the two. In HSE06, where we tested it, that leaves an error of about 2 meV per atom in an insulator, and up to 20 in a metal. Where both functionals give a crystal no moments and a gap of over 0.15 eV, and r²SCAN shows that the coarser mesh displaces its structure, that is corrected in the same way.", "caveats": ["HSEsol keeps HSE06's screening length, which HSE06's authors chose partly by its agreement with 13 solids' measured band gaps, and this crystal may have been among them."]}, "values": {"volume_Å3_per_atom": 27.86, "density_g_per_cm3": 4.81, "formation_energy_eV_per_atom": -1.487, "band_gap_eV": 2.97, "least_direct_gap_eV": 3.02, "magnetic_order": "none"}, "structure": {"cell": {"a": 8.725, "b": 9.162, "c": 17.245, "beta": 104.05}, "sites": [["La", "4e", 0.1132, 0.1291, 0.2356], ["La", "4e", 0.3773, 0.622, 0.256], ["Sb", "4e", 0.2264, 0.6598, 0.9435], ["Sb", "4e", 0.2315, 0.0454, 0.9556], ["S", "4e", 0.0277, 0.6491, 0.448], ["S", "4e", 0.1596, 0.6716, 0.8006], ["S", "4e", 0.1627, 0.0715, 0.8122], ["S", "4e", 0.4254, 0.6472, 0.4462], ["Br", "4e", 0.056, 0.6149, 0.1286], ["Br", "4e", 0.3383, 0.567, 0.6581], ["Br", "4e", 0.3438, 0.1815, 0.6674], ["Br", "4e", 0.4204, 0.1187, 0.3667]], "relaxed_in": "HSEsol", "starting_structure": "a measured one from the Crystallography Open Database", "before_relaxation": {"space_group": "P2_1/c", "cell": {"a": 8.785, "b": 9.236, "c": 17.372, "beta": 104.09}, "sites": [["La", "4e", 0.1139, 0.1351, 0.2366], ["La", "4e", 0.3776, 0.6301, 0.2555], ["Sb", "4e", 0.2269, 0.6602, 0.946], ["Sb", "4e", 0.2304, 0.0446, 0.9536], ["S", "4e", 0.027, 0.6493, 0.4481], ["S", "4e", 0.1606, 0.666, 0.804], ["S", "4e", 0.1632, 0.0655, 0.8117], ["S", "4e", 0.4266, 0.6484, 0.448], ["Br", "4e", 0.0549, 0.6247, 0.1274], ["Br", "4e", 0.3385, 0.5607, 0.6593], ["Br", "4e", 0.3421, 0.1756, 0.6652], ["Br", "4e", 0.4224, 0.1276, 0.3679]]}}, "measured": ["Measured at an unlisted temperature: a = 8.785 Å, b = 9.236 Å, c = 17.372 Å and β = 104.09° (Gout et al., Journal of Solid State Chemistry 158, 218, 2001; COD 1526152). The relaxed volume is 2.2% smaller. In the measured cell, the relaxed fractional coordinates put every atom within 0.10 Å of its measured place."], "notes_on_the_results": {"notes": ["Relaxed LaSbS₂Br₂: space group P2_1/c, 48 atoms in the primitive cell, 27.86 Å³ per atom, 4.81 g/cm³", "Neighbours: La1 has 5 S at 2.94 to 3.11 Å and 4 Br (2 at 3.06, 1 at 3.10 and 1 at 3.19 Å). La2 has 3 S (2 at 2.91 and 1 at 3.21 Å) and 6 Br at 3.06 to 3.29 Å [LaS₃Br₆ tricapped trigonal prism]. Sb1 has 3 S (1 at 2.39, 1 at 2.47 and 1 at 2.48 Å) [SbS₃ trigonal pyramid]. Sb2 has 5 S (3 at 2.41 to 2.50 and 2 at 3.20 to 3.26 Å) [SbS₃ trigonal pyramid]. S1 has 3 Sb (1 at 2.48, 1 at 2.50 and 1 at 3.26 Å, the nearest two 91° apart) and 1 La at 3.11 Å. S2 and S3 have 1 Sb at 2.39 to 2.41 Å and 3 La at 2.91 to 3.03 Å. S4 has 3 Sb (1 at 2.47, 1 at 2.48 and 1 at 3.20 Å, the nearest two 91° apart) and 1 La at 3.21 Å. Br1 and Br4 have 2 La at 3.06 to 3.11 Å (89 to 92° apart). Br2 has 3 La (1 at 3.09, 1 at 3.19 and 1 at 3.29 Å). Br3 has 3 La (1 at 3.06, 1 at 3.10 and 1 at 3.15 Å). The shortest Sb–Br distance is 3.50 Å and Sb–Sb 3.54 Å.", "The strongest bonds, judged by their lengths, form layers, and the shortest contact between those is Sb–S at 3.20 Å.", "Formation energy: −1.487 eV per atom, from double hcp La (space group P6_3/mmc), rhombohedral Sb (space group R-3m), orthorhombic S₈ (space group Fddd) and solid Br₂ (space group Cmce).", "Magnetism: no moments.", "r²SCAN had relaxed the crystal to 29.61 Å³ per atom.", "Band gap (HSEsol): 2.97 eV, indirect, from a point near k = (0.47, 0.21, 0.14) to a point near k = (0.28, 0, −0.55). At their nearest, the two edges' k-points lie 0.21 Å⁻¹ apart. The least direct gap is 3.02 eV, at a point near k = (0.39, 0, −0.61). On this structure r²SCAN's gap is 2.53 eV, and its least direct gap is 2.57 eV. Here k is in the reciprocal axes of the conventional cell."]}, "run_times": {"this_calculation": ["The learned potential PET-MAD, first guess at the structure, which DFT may not use (48 atoms): 16 s on 4 vCPUs (AMD EPYC).", "r²SCAN single point, 2 runs (48 atoms): 26 s (36 k-points) and 32 s (12 k-points, spin-polarised) on 16 vCPUs (AMD EPYC).", "r²SCAN single point (48 atoms, 4 k-points): 21 s on 4 vCPUs (Intel Xeon).", "r²SCAN relaxation, 2 runs (48 atoms): 28 s (36 k-points, 2 steps) and 1.8 min (12 k-points, 8 steps) on 16 vCPUs.", "HSEsol relaxation (48 atoms, 4 k-points, 9 steps): 39 min on 32 vCPUs (AMD EPYC).", "r²SCAN single point with band energies, 2 runs (48 atoms, 12 k-points): 36 s (bands at 38 k-points) and 52 s (bands at 37 k-points) on 16 vCPUs (AMD EPYC).", "HSEsol single point with band energies (48 atoms, 4 k-points, bands at 3 k-points): 7.1 min on 32 vCPUs (AMD EPYC).", "Together these used 26 vCPU-hours."]}}